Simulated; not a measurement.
{"material": "amorphous Ta₈₃Al₁₇ oxide", "nominal_atomic_percent": {"Al": 5.11, "O": 69.97, "Ta": 24.92}, "how_its_cells_were_made": "The learned potential PET-MAD-S 1.6 cooled 6 melts of about 100 atoms (starting temperature 4300 to 4400 K) at 94 to 97 K/ps, with its pressure corrected to DFT's, to 45% of their starting temperature, and then to 300 K in a few ps. VASP, in r²SCAN+rVV10 without spin, then relaxed each glass's atoms and volume at 0 K. Springs kept the hot anions from pairing. So fast a quench leaves more disorder than a real glass has, and the composition may really crystallise or unmix.", "cell": "Number 1 of 6. One cell's values scatter about the glass's.", "atoms_in_the_cell": {"Al": 5, "O": 70, "Ta": 25}, "structure": {"method": "A learned potential's quench, last relaxed in r²SCAN+rVV10 by our DFT code.", "cubic_cell_side_angstrom": 11.162, "positions_angstrom": {"Al": [[9.89, 0.01, 1.05], [6.71, 10.46, 1.3], [0.44, 2.05, 6.78], [1.55, 10.09, 2.34], [8.23, 4.38, 4.54]], "O": [[7.81, 9.27, 8.93], [1.06, 8.6, 1.55], [7.33, 2.51, 2.41], [7.83, 5.36, 8.43], [7.31, 5.03, 3.13], [2.54, 9.47, 6.86], [2.78, 3.82, 10.04], [5.77, 4.53, 11.09], [2.58, 7.0, 8.39], [0.97, 0.55, 6.07], [2.81, 0.56, 10.3], [9.08, 5.96, 4.65], [5.22, 4.84, 7.42], [7.61, 0.14, 4.46], [10.27, 8.41, 4.92], [4.51, 2.21, 8.06], [6.21, 1.35, 6.0], [9.7, 3.62, 9.45], [5.14, 1.25, 3.44], [0.32, 3.31, 3.16], [1.48, 2.08, 8.21], [0.7, 5.77, 2.76], [0.66, 6.73, 0.03], [7.5, 6.08, 0.62], [4.37, 9.67, 9.18], [3.18, 10.3, 1.75], [5.05, 3.67, 2.09], [9.78, 0.87, 10.66], [1.03, 3.36, 5.78], [3.89, 0.62, 5.6], [2.06, 9.03, 10.28], [10.0, 1.72, 1.9], [1.46, 9.9, 4.02], [9.08, 2.88, 4.35], [2.92, 4.39, 3.84], [4.68, 2.31, 10.6], [7.44, 4.03, 6.12], [5.92, 9.96, 6.45], [4.48, 8.54, 0.71], [0.59, 0.15, 1.54], [8.76, 7.55, 2.4], [7.71, 8.77, 4.55], [0.86, 6.15, 5.35], [6.63, 6.49, 5.44], [10.02, 0.01, 3.91], [2.95, 7.57, 2.92], [0.5, 2.84, 0.3], [9.9, 2.31, 7.1], [9.94, 9.41, 0.72], [4.76, 3.31, 5.04], [0.09, 7.79, 7.44], [5.9, 7.65, 8.13], [7.55, 2.41, 10.97], [4.11, 9.66, 4.38], [2.82, 2.85, 1.51], [2.34, 1.5, 3.42], [5.79, 7.38, 2.93], [8.22, 0.03, 1.73], [11.12, 9.44, 9.17], [9.61, 7.66, 10.12], [7.12, 8.96, 0.46], [6.46, 0.21, 8.95], [8.77, 7.44, 7.12], [5.91, 10.08, 2.82], [5.44, 11.1, 0.22], [3.16, 5.66, 0.91], [10.01, 5.04, 6.89], [8.99, 4.06, 1.03], [7.09, 2.82, 8.27], [9.43, 10.14, 6.89]], "Ta": [[8.39, 7.67, 0.57], [1.2, 4.53, 4.38], [6.29, 1.87, 9.72], [1.77, 6.71, 1.67], [1.01, 2.06, 2.01], [4.45, 8.71, 2.62], [5.69, 2.99, 6.61], [9.8, 2.7, 11.07], [4.0, 4.06, 0.38], [7.13, 4.18, 1.34], [2.37, 10.69, 5.43], [8.91, 3.77, 7.73], [6.55, 6.1, 7.31], [0.19, 8.53, 10.92], [9.18, 9.95, 5.02], [7.43, 7.08, 3.8], [9.46, 8.75, 8.27], [6.01, 9.58, 8.24], [10.36, 6.75, 5.97], [1.77, 8.51, 8.29], [8.58, 1.43, 3.29], [3.94, 2.69, 3.35], [5.55, 11.04, 4.74], [2.98, 2.14, 9.24], [3.83, 10.17, 10.99]]}}, "density": {"method": "The volume that VASP's r²SCAN+rVV10 gave after the learned potential's quench.", "known_error": "It was 4% from the measured density (root mean square) in 45 oxide glasses and dense films.", "g_per_cm3": 6.9}, "thermal_conductivity": {"method": "Calculated by the harmonic theory of Allen and Feldman, in r²SCAN+rVV10 without spin, by our plane-wave PAW DFT code. That relaxed the cell's atoms again at its volume, to 0.003 eV/Å, and found its force constants by perturbation theory, at 500 eV and Γ. They were interpolated to 4×4×4 wavevectors, with the long-ranged forces of the Born charges. A mode's diffusivity sums its couplings to the others by the heat flux, and we gave that sum's delta function a Gaussian's standard deviation of 1.2 meV, which is four spacings of the lower half of the modes. The modes have Bose–Einstein statistics, and the structure is frozen at every temperature. Anharmonicity, the long free paths of sound waves, any electrons' heat and a film's interfaces are left out.", "known_error": "It usually reads low, and it failed its check on films. For about 55 bulk oxide glasses at room temperature, it gave a median 0.8 of the measured value, and 0.65 to 1.1 for eight in ten. About a quarter of those were measured as diffusivities, which we multiplied by our own heat capacities. For 19 oxide and nitride films the median was 0.8 too, but that range was 0.5 to 1.6, and it predicted the changes between one laboratory's films no better than assuming none. In–Zn and In–Ga–Zn oxides read 0.45 to 0.75, and no oxide of Hf or Zr could be checked. Other temperatures are nearly unchecked, and the cold values can be much lower still, as Si₃N₄'s was at 100 K.", "at_300_k_w_per_m_k": 0.613, "along_x_y_and_z_at_300_k_w_per_m_k": [0.597, 0.634, 0.61], "by_temperature_w_per_m_k": {"100 K": 0.319, "150 K": 0.426, "200 K": 0.506, "250 K": 0.567, "300 K": 0.613, "400 K": 0.675, "500 K": 0.713, "600 K": 0.736}}, "dielectric_response": {"method": "Perturbation theory in r²SCAN+rVV10 by our DFT code, on a shifted 2×2×2 mesh, with the ions' part from the harmonic modes at Γ. One soft mode can dominate that part in a cell.", "known_error": "These weren't themselves checked against measurements. In 356 oxide cells both constants were a median 2% above those of a method in VASP, whose static constant erred by about 25% against measured oxides. That one was 1.6 to 1.8 times too high for five of nine films with much La or Zr, and only 0.4 to 0.6 of the four highest measured constants, those of Nb₂O₅, SrTa₂O₆, LaLuO₃ and a bismuth borate.", "electronic_dielectric_constant": 3.94, "static_dielectric_constant": 17.4, "mean_born_charges_e": {"Al": 3.15, "O": -2.33, "Ta": 5.89}}, "run_times": ["r²SCAN+rVV10 relaxation, perturbation theory with a field and Allen–Feldman sums in our DFT code (100 atoms): 572 s on 16 vCPUs (AMD EPYC)."]}